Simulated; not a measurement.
{"formula": "CoV3Sb2(PO4)6", "space_group": "P1", "property": "band gap", "method": {"name": "HSE06, without phonons or spin–orbit coupling, but for the values that name the coupling", "program": "dft", "known_error": "In our tests on 44 magnetic insulators of 3d metals, HSE06 missed the measured gap, mostly an edge of absorption, by 0.7 eV on average, and was usually too wide."}, "notes": ["The least direct gap is taken within one spin.", "HSE06 can hold up moments and open a false gap in a compound that is really a metal, as many with one d electron or a mixed valence are.", "That is with the moments along c, and is only an estimate, since a magnet's band edges may be other states in the two methods.", "Coordinates of k are in the reciprocal axes of the conventional cell.", "The remaining notes are on the crystal's structure and ground state.", "r²SCAN+U can choose the wrong magnetic order, or give one to a crystal that really has none.", "With a U, an order of the d orbitals can distort a crystal far more than it really does."], "caution": "The crystal's structure or ground state is in some doubt; see the notes after the results.", "structure": {"cell": {"a": 8.49, "b": 8.493, "c": 8.953, "alpha": 61.99, "beta": 61.84, "gamma": 60.06}, "sites": [["Co", "1a", 0, 0, 0], ["V", "1a", 0.3096, 0.3046, 0.0791], ["V", "1a", 0.5055, 0.5046, 0.4824], ["V", "1a", 0.8127, 0.8044, 0.5734], ["Sb", "1a", 0.1371, 0.1369, 0.5861], ["Sb", "1a", 0.637, 0.6358, 0.0852], ["P", "1a", 0.1223, 0.409, 0.7665], ["P", "1a", 0.2047, 0.9075, 0.2637], ["P", "1a", 0.4155, 0.7017, 0.7622], ["P", "1a", 0.6266, 0.2044, 0.2575], ["P", "1a", 0.7017, 0.1178, 0.7648], ["P", "1a", 0.9102, 0.622, 0.2609], ["O", "1a", 0.0581, 0.842, 0.4349], ["O", "1a", 0.0974, 0.4548, 0.2369], ["O", "1a", 0.1389, 0.2138, 0.7689], ["O", "1a", 0.1549, 0.3767, 0.9313], ["O", "1a", 0.2021, 0.0919, 0.2525], ["O", "1a", 0.2079, 0.8989, 0.0971], ["O", "1a", 0.2187, 0.8755, 0.7654], ["O", "1a", 0.2836, 0.4592, 0.5928], ["O", "1a", 0.3919, 0.5364, 0.9261], ["O", "1a", 0.4115, 0.7478, 0.2831], ["O", "1a", 0.4557, 0.2042, 0.2417], ["O", "1a", 0.4645, 0.6604, 0.5893], ["O", "1a", 0.5378, 0.142, 0.9322], ["O", "1a", 0.5549, 0.4099, 0.2825], ["O", "1a", 0.565, 0.7656, 0.7379], ["O", "1a", 0.6599, 0.2814, 0.5941], ["O", "1a", 0.6697, 0.053, 0.4241], ["O", "1a", 0.752, 0.5531, 0.2812], ["O", "1a", 0.7636, 0.9282, 0.7423], ["O", "1a", 0.7949, 0.2141, 0.089], ["O", "1a", 0.856, 0.6509, 0.4357], ["O", "1a", 0.8775, 0.1344, 0.768], ["O", "1a", 0.8954, 0.7982, 0.1002], ["O", "1a", 0.9312, 0.559, 0.7503]], "relaxed_in": "r²SCAN+U (U = 2.3 eV on Co and 1 eV on V)", "starting_structure": "a calculated one from the Materials Project"}, "values": {"band_gap_eV": 1.49, "gap_type": "indirect, but nearly direct", "valence_top_at": "zone-boundary point k = (0, 0.5, 0.5)", "conduction_bottom_at": "zone-boundary point k = (0.5, 0, 0)", "least_direct_gap_eV": 1.51, "least_direct_gap_at": "zone-boundary point k = (0, 0.5, 0.5)", "band_gap_with_spin_orbit_eV": 1.48, "sizes_of_the_largest_moments_within_atomic_spheres_μB": {"Co": 2.57, "V": 1.54}}, "ground_state": {"method": "r²SCAN+U", "program": "dft", "energy_above_hull_meV_per_atom": 62, "band_gap_eV": 0.3, "band_gap_with_spin_orbit_eV": 0.29, "magnetic_order": "ferromagnetic", "kind_of_order_is_decided_in_this_method": false}, "notes_on_the_results": {"notes": ["Both edges belong to the majority spin.", "The gap with spin–orbit coupling is HSE06's, less the 0.01 eV that the coupling takes from the gap in r²SCAN+U on this structure.", "The coupling changes the ground state's gap by at most a third, and on average narrows its direct gaps by under a third of the least one, so the bands are taken not to be inverted by it.", "The remaining notes are on the crystal's structure and ground state.", "The crystal's relaxation began in space group R3 with 36 atoms in the primitive cell, and didn't keep that symmetry.", "The magnetic order is undecided, since the lowest states are too close to rank with confidence."]}, "run_times": {"this_property": ["HSE06 single point with band energies, 2 runs (36 atoms, 3×3×3 k-mesh, bands at 7 k-points, spin-polarised): 3.8 to 5.1 min each on 32 vCPUs (Intel Xeon)."]}}